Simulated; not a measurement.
{"material": "amorphous Ge₁₆Se₈₄", "family": "chalcogenide glasses", "design": {"Ge": 16, "As": 0, "Sb": 0, "Si": 0, "Ga": 0, "chalcogens": {"Se": 100}}, "nominal_atomic_percent": {"Ge": 16, "Se": 84.0}, "method": "A learned potential (a NEP fitted to r²SCAN-D3) cooled 16 melts of about 400 atoms from 1400 K at 0.5 K/ps in LAMMPS. The melts were cooled under 0.1 GPa, which was then released. The densities and neighbours are the potential's, at 300 K, over the 16 that stayed amorphous. The mean coordination counts an atom's neighbours, which lie within 1.18 times the sum of the covalent radii. The neighbours are counted in the same way. The rest are means over small cells, which the potential quenched faster. r²SCAN-D3 in the DFT code relaxed the atoms without spin, in a cell whose volume the potential had set, and HSE06 was run on the result. A gap lies between a cell's highest filled and lowest empty levels at Γ. The gap without tail states leaves about four orbitals per hundred atoms out of each band. The formation energy is from the elements' crystals, with no correction. The quench is many orders of magnitude faster than any real melt's, and the glass has no hydrogen or pores, so a deposited film may be denser or lighter. This composition may crystallise or unmix when it is really melted. In tests r²SCAN-D3 lowered the potential's resting cells by 20 to 75 meV/atom, so the potential's structures are approximate.", "check_against_measurements": {"summary": "This method's density was compared with 44 bulk chalcogenide glasses. It was 5% low on average and 12% low at worst, and a change between any two was off by 4.4% (root mean square). Between like glasses of one series it did no better than keeping the volume of an atom constant. The error follows the composition, for a reason that is unchecked. Ge–As–Se glasses with at most 25% Ge and at least 60% Se were 6 to 10% too light and GeS₂ 12%, while selenides with 33 to 40% Ge were within 2%, glasses with Ga within about 3%, and tellurides 0 to 5% too light. The number density is the same quantity over the known mean mass, so it has the same errors. No deposited film was compared, and nor was any gap, formation energy or coordination number.", "properties": {"density": {"bar": "met", "least_change_taken_as_resolved": "13%"}, "number density": {"bar": "met", "least_change_taken_as_resolved": "13%"}}}, "density_g_per_cm3": {"mean": 4.02, "standard_error": 0.009}, "atoms_per_nm3": {"mean": 31.053, "standard_error": 0.068}, "mean_coordination": {"mean": 2.322, "standard_error": 0.001}, "formation_energy_ev_per_atom": {"mean": -0.047, "standard_error": 0.002}, "r2scan_gap_ev": {"mean": 0.856, "standard_error": 0.169}, "r2scan_gap_without_tail_states_ev": {"mean": 1.702, "standard_error": 0.013}, "hse06_gap_ev": {"mean": 1.275, "standard_error": 0.245}, "hse06_gap_without_tail_states_ev": {"mean": 2.311, "standard_error": 0.013}, "each_glass_density_g_per_cm3": [4.049, 4.047, 4.029, 4.06, 4.046, 4.052, 3.992, 3.938, 3.978, 4.024, 4.023, 4.052, 4.002, 4.049, 3.991, 3.986], "neighbours": {"Ge": {"Se": {"number": 4.0, "distance_angstrom": 2.389}}, "Se": {"Ge": {"number": 0.762, "distance_angstrom": 2.389}, "Se": {"number": 1.24, "distance_angstrom": 2.368}}}, "small_cells": {"asked": 6, "relaxed": 6, "with_hse06": 6, "whose_relaxation_ended_early": 0, "with_crystalline_order": 0}, "run_times": ["a learned potential's quench at 0.5 K/ps in LAMMPS, 4 melts to a run, 4 runs (400 atoms): 5,649 to 5,684 s each on 4 vCPUs (AMD EPYC).", "a learned potential's quench of 6 small cells in LAMMPS (81 atoms): 181 s on 4 vCPUs (AMD EPYC).", "r²SCAN-D3 relaxation, 6 runs (81 atoms): 292 to 906 s each on 16 vCPUs (AMD EPYC, Intel Xeon).", "r²SCAN-D3 single point, 6 runs (81 atoms): 13 to 22 s each on 16 vCPUs (AMD EPYC, Intel Xeon).", "HSE06 single point, 6 runs (81 atoms): 37 to 71 s each on 16 vCPUs (AMD EPYC, Intel Xeon)."]}